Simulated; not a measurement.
{"subject": "Diffusion of S in place of Si, with one Si vacancy, along the coincidence interface of C54 TiSi2(001) with Ti-terminated TiN(111)", "series": ["Vacancies, alone or with a guest, diffusing along the coincidence interface of C54 TiSi2(001) with Ti-terminated TiN(111), in which the moving element changes", "Diffusion of S in place of Si, with one Si vacancy, along interfaces of TiSi2 (C54), in which the liner or cap changes"], "method": "Plane-wave PAW r²SCAN, at a cutoff of 510 eV, with no spin–orbit coupling, zero-point energy, tunnelling or entropy. The periodic cell has 259 sites and one defect, 12.6 Å from its images. Its size is fixed, as are the atoms at its second interface, 13.0 Å away through the TiSi2 and 9.7 Å on the other side. The perfect crystal's cell has 96 sites, and meshes that are about as dense. A learned potential proposed the defect's forms and the hops between them, some of several atoms at once, from 4.5 Å into the TiSi2, where heights are negative, to 1.0 Å beyond the interface. The guest wasn't tried on the sites of the TiN or inside that, where it may lie lower. An optimiser of ours then relaxed on r²SCAN's forces the forms that might be lowest, and the forms and saddles of the lowest routes, aiming at 0.03 eV/Å, on 4 k-points and with a Gaussian smearing of 0.25 eV. Those runs had no spin. It passed by those of the host's hops that the potential, corrected by the case's DFT results, put about 0.3 eV or more under their route's top. For some lesser hop it found only a path that stays under the route's top, and no saddle. Hops in which atoms pass from site to site in a ring round the cell, or that take an antisite about half its width from the rest of the defect, were left out. Each relaxed hop was traced from end to end, in steps that move no atom by more than about 1 Å, so a short one may have no points but its ends and its top. No frequencies were calculated. Each energy is a single point on 19 k-points, with a search for lower electronic states, extrapolated from a smearing of 0.15 eV. There the program solves a few k-points and interpolates to the rest, and the search's trials take a coarser mesh. The other methods are such single points on r²SCAN's deciding structures, on 19 k-points, scaled to their own volume of TiSi2: PBEsol (480 eV, lengths × 0.996) and RPBE (480 eV, lengths × 1.0114). Lengths, charges and moments are r²SCAN's. A route is a chain of hops that carries S on without end, at least partly along the named direction, and its migration barrier is its highest point over that defect's lowest form. A guest and its vacancy or extra atom travel together, within about half the cell's width, so routes on which they part are left out. Of the host's atoms only Si was sent from site to site, so forms and routes with antisites weren't sought, though any that turned up count. They could raise or lower the barrier. Each migration barrier counts from the lowest state in its own cell, so where the interface binds the mover it can have a higher one than the crystal and still carry more.", "known_errors": "In random cases without a gap, a second search, twice as hard and on another potential, changed the easiest direction's value by 0.03 eV on average (2% of the mean value), and by over 0.1 eV in 4 of 32, and the other direction's by 0.02 eV on average (1% of the mean value), and by over 0.1 eV in 3 of 32. In tests, mostly of metals' grain boundaries, a new search in a cell of about twice the area changed the easiest direction's value by 0.15 eV on average (8% of the mean value), and by over 0.1 eV in 7 of 12, and the other direction's by 0.13 eV on average (6% of the mean value), and by over 0.1 eV in 3 of 11. One ordered boundary or interface at 0 K isn't a real one, which is more disordered and has many routes. ", "lab_check": "This sort missed its lab check, of activation energies along wires' interfaces. Differences between liners or caps were off by 0.39 eV, or 128% of their measured size. Real liners and caps are often amorphous, and ours are crystals.", "clean_interface": {"method": "r²SCAN", "surface_cells_of_wire_and_partner": [7, 19], "angle_between_their_shortest_lattice_vectors_deg": 4.2, "wire_strain_percent": 0, "partner_principal_strains_percent": [-3.1, -3.6], "wire_thickness_A": 13.0, "partner_thickness_A": 9.7, "wire_atoms_in_a_full_layer": 21, "wire_atoms_added_at_the_interface": 0, "wires_outer_layers": [{"atoms": 21, "spacing_from_the_partners_first_layer_A": 2.31}], "pairs_across_the_interface": {"Si-N": {"shortest_A": 3.43}, "Si-Ti": {"shortest_A": 2.47, "within_3.25_A": {"pairs_per_nm2": 26.2, "mean_A": 2.76}}, "Ti-N": {"shortest_A": 3.65}, "Ti-Ti": {"shortest_A": 2.58, "within_3.84_A": {"pairs_per_nm2": 21.8, "mean_A": 3.21}}}, "work_of_separation_J_m2": 3.96, "work_of_parting_one_layer_within_the_wire_J_m2": 2.94, "doubts": ["Some of these results are doubtful; see the notes after them."], "found_by": "learned potentials' searches over translations and the number of the wire's formula units, with the lowest forms relaxed in r²SCAN. The orientation and termination were chosen, and the interface was kept sharp.", "notes_on_the_results": {"doubts": ["It has an electronic state 0.27 eV a cell below the one in which it was relaxed."]}}, "doubts": ["Some of these results are doubtful; see the notes after them."], "in_the_perfect_crystal": [{"defect": "S in place of Si, with one Si vacancy", "searched": {"PET-MAD": {"starts": 48, "forms": 20, "paths": 64}, "r²SCAN": {"forms": 6, "paths": 5, "further_tops_looked_at": 1}}, "forms": [{"form": "A", "S": {"neighbours_A": {"Ti": [2.46, 2.48, 2.57, 2.7, 2.75], "Si": [2.64, 2.71, 2.86, 2.94]}, "next_atom_beyond_those_A": 3.18, "Voronoi_volume_A3": 15.5, "from_the_nearest_Si_site_A": 0.05, "Bader_charge_e": -1.17}, "emptiest_Si_site_before_it_was_emptied": {"neighbours_A": {"Si": [2.52, 2.52, 2.67, 2.79, 2.79, 3.19, 3.19, 3.19, 3.19], "Ti": [2.55, 2.55, 2.74, 2.74, 2.78]}, "next_atom_beyond_those_A": 4.18, "Voronoi_volume_A3": 13.9}, "nearest_atom_to_that_site_now_A": 2.47, "S_to_that_A": 2.49, "over_the_lowest_form_eV": {"r²SCAN": 0.0}}, {"form": "B", "S": {"neighbours_A": {"Ti": [2.43, 2.5, 2.6, 2.65, 2.85], "Si": [2.55, 2.74, 2.83, 2.99]}, "next_atom_beyond_those_A": 3.14, "Voronoi_volume_A3": 15.2, "from_the_nearest_Si_site_A": 0.17, "Bader_charge_e": -1.19}, "emptiest_Si_site_before_it_was_emptied": {"neighbours_A": {"Si": [2.52, 2.52, 2.67, 2.79, 2.79, 3.19, 3.19, 3.19, 3.19], "Ti": [2.55, 2.55, 2.74, 2.74, 2.78]}, "next_atom_beyond_those_A": 4.18, "Voronoi_volume_A3": 13.9}, "nearest_atom_to_that_site_now_A": 2.5, "S_to_that_A": 2.62, "over_the_lowest_form_eV": {"r²SCAN": 0.19}}, {"form": "C", "S": {"neighbours_A": {"Ti": [2.51, 2.51, 2.6, 2.6, 2.85], "Si": [2.58, 2.58, 2.97, 2.97]}, "next_atom_beyond_those_A": 3.21, "Voronoi_volume_A3": 15.7, "from_the_nearest_Si_site_A": 0.16, "Bader_charge_e": -1.16}, "emptiest_Si_site_before_it_was_emptied": {"neighbours_A": {"Si": [2.52, 2.52, 2.67, 2.79, 2.79, 3.19, 3.19, 3.19, 3.19], "Ti": [2.55, 2.55, 2.74, 2.74, 2.78]}, "next_atom_beyond_those_A": 4.18, "Voronoi_volume_A3": 13.9}, "nearest_atom_to_that_site_now_A": 2.52, "S_to_that_A": 2.52, "over_the_lowest_form_eV": {"r²SCAN": 0.5}}, {"form": "D", "S": {"neighbours_A": {"Ti": [2.47, 2.48, 2.63, 2.67, 2.74], "Si": [2.62, 2.64, 2.76, 2.92, 2.93]}, "next_atom_beyond_those_A": 3.21, "Voronoi_volume_A3": 14.2, "from_the_nearest_Si_site_A": 0.04, "Bader_charge_e": -1.15}, "emptiest_Si_site_before_it_was_emptied": {"neighbours_A": {"Si": [2.52, 2.52, 2.67, 2.79, 2.79, 3.19, 3.19, 3.19, 3.19], "Ti": [2.55, 2.55, 2.74, 2.74, 2.78]}, "next_atom_beyond_those_A": 4.18, "Voronoi_volume_A3": 13.9}, "nearest_atom_to_that_site_now_A": 2.52, "S_to_that_A": 4.72, "over_the_lowest_form_eV": {"r²SCAN": 0.61}}], "main_hops": [{"hop": 1, "between_forms": ["B", "B"], "atoms_that_move_A": [["S", 2.46]], "S_at_the_top": {"neighbours_A": {"Si": [2.39, 2.58], "Ti": [2.44, 2.45, 2.47, 2.64]}, "next_atom_beyond_those_A": 3.27, "Voronoi_volume_A3": 16.6, "Bader_charge_e": -1.28}, "top_over_its_two_ends_eV": {"r²SCAN": [0.43, 0.43]}, "top_over_the_lowest_form_eV": {"r²SCAN": 0.62}}, {"hop": 2, "between_forms": ["one that isn't listed", "D"], "atoms_that_move_A": [["Si", 2.58]], "Si_at_the_top": {"neighbours_A": {"Si": [2.29, 2.45], "Ti": [2.51, 2.51, 2.61, 2.69]}, "next_atom_beyond_those_A": 3.24, "Voronoi_volume_A3": 16.7, "Bader_charge_e": -0.71}, "top_over_the_lowest_form_eV": {"r²SCAN": 0.89}}, {"hop": 3, "between_forms": ["C", "D"], "atoms_that_move_A": [["Si", 2.57]], "Si_at_the_top": {"neighbours_A": {"Si": [2.3, 2.39], "Ti": [2.5, 2.52, 2.55, 2.73]}, "next_atom_beyond_those_A": 3.14, "Voronoi_volume_A3": 16.7, "Bader_charge_e": -0.75}, "top_over_its_two_ends_eV": {"r²SCAN": [0.39, 0.29]}, "top_over_the_lowest_form_eV": {"r²SCAN": 0.89}}], "lowest_route_in_any_direction": {"hops_in_a_repeat": 18, "repeat_A": 4.78, "highest_hop": 3, "migration_barrier_eV": {"r²SCAN": 0.89, "PBEsol": 0.98, "RPBE": 0.88}}}], "at_the_interface": [{"defect": "S in place of Si, with one Si vacancy", "searched": {"PET-MAD": {"starts": 292, "forms": 336, "paths": 431}, "r²SCAN": {"forms": 69, "paths": 21, "further_tops_looked_at": 27}}, "forms": [{"form": "A", "S": {"height_A": -1.42, "neighbours_A": {"Ti": [2.37, 2.4, 2.41, 2.43, 2.43], "Si": [2.51]}, "next_atom_beyond_those_A": 3.03, "Voronoi_volume_A3": 14.0, "from_the_nearest_Si_site_A": 0.09, "moment_muB": -0.0}, "emptiest_Si_site_before_it_was_emptied": {"height_A": -1.43, "neighbours_A": {"Si": [2.4, 2.63, 2.66, 2.87, 3.03, 3.08], "Ti": [2.43, 2.48, 2.7, 2.73, 2.75]}, "next_atom_beyond_those_A": 3.74, "Voronoi_volume_A3": 14.0}, "nearest_atom_to_that_site_now_A": 1.91, "S_to_that_A": 5.38, "host_atoms_well_off_their_sites": 3, "over_the_lowest_form_eV": {"r²SCAN": 0.0}}, {"form": "B", "S": {"height_A": -3.37, "neighbours_A": {"Ti": [2.42, 2.47, 2.59, 2.64, 2.66], "Si": [2.67, 2.83, 2.87, 2.92, 2.95]}, "next_atom_beyond_those_A": 3.17, "Voronoi_volume_A3": 14.7, "from_the_nearest_Si_site_A": 0.17, "moment_muB": -0.0}, "emptiest_Si_site_before_it_was_emptied": {"height_A": -1.02, "neighbours_A": {"Ti": [2.51, 2.54, 2.77, 2.85, 2.86, 2.89, 2.92], "Si": [2.53, 2.74, 2.8]}, "next_atom_beyond_those_A": 3.16, "Voronoi_volume_A3": 15.2}, "nearest_atom_to_that_site_now_A": 2.11, "S_to_that_A": 3.33, "over_the_lowest_form_eV": {"r²SCAN": 1.81}}, {"form": "C", "S": {"height_A": -1.33, "neighbours_A": {"Ti": [2.41, 2.43, 2.47, 2.55, 2.6], "Si": [2.64, 2.89]}, "next_atom_beyond_those_A": 3.06, "Voronoi_volume_A3": 15.1, "from_the_nearest_Si_site_A": 0.66, "moment_muB": -0.0}, "emptiest_Si_site_before_it_was_emptied": {"height_A": -3.31, "neighbours_A": {"Ti": [2.53, 2.56, 2.69, 2.73, 2.75], "Si": [2.57, 2.65, 2.66, 2.79, 2.86]}, "next_atom_beyond_those_A": 3.15, "Voronoi_volume_A3": 14.2}, "nearest_atom_to_that_site_now_A": 2.53, "S_to_that_A": 3.05, "over_the_lowest_form_eV": {"r²SCAN": 2.31}}], "main_hops": [{"hop": 1, "between_forms": ["B", "C"], "atoms_that_move_A": [["S", 3.03]], "S_at_the_top": {"height_A": -2.05, "neighbours_A": {"Si": [2.29, 2.39], "Ti": [2.36, 2.43, 2.45]}, "next_atom_beyond_those_A": 2.88, "Voronoi_volume_A3": 16.7, "moment_muB": -0.0}, "top_over_its_two_ends_eV": {"r²SCAN": [1.59, 1.09]}, "top_over_the_lowest_form_eV": {"r²SCAN": 3.4}}], "lowest_route_along_[110]": {"hops_in_a_repeat": 36, "repeat_A": {"[110]": 2.32, "the normal to [110]": 12.4}, "highest_hop": 1, "migration_barrier_eV": {"r²SCAN": 3.4, "PBEsol": 3.33, "RPBE": 3.11}}, "lowest_route_along_the_normal_to_[110]": {"hops_in_a_repeat": 36, "repeat_A": {"[110]": 2.32, "the normal to [110]": 12.4}, "highest_hop": 1, "migration_barrier_eV": {"r²SCAN": 3.4, "PBEsol": 3.33, "RPBE": 3.11}}}], "result": {"in the perfect crystal": {"migration_barrier_eV": {"r²SCAN": 0.89, "PBEsol": 0.98, "RPBE": 0.88}}, "along [110]": {"migration_barrier_eV": {"r²SCAN": 3.4, "PBEsol": 3.33, "RPBE": 3.11}}, "along the normal to [110]": {"migration_barrier_eV": {"r²SCAN": 3.4, "PBEsol": 3.33, "RPBE": 3.11}}, "segregation_energy_eV_negative_if_bound": {"r²SCAN": -2.69, "PBEsol": -2.52, "RPBE": -2.44}, "easiest_top_over_the_lowest_state_in_the_perfect_crystal_eV": {"r²SCAN": 0.71, "PBEsol": 0.81, "RPBE": 0.68}, "easiest_direction_less_the_perfect_crystal_eV": {"r²SCAN": 2.51, "PBEsol": 2.35, "RPBE": 2.23}, "agreement": "The methods agree on the sign. In r²SCAN, PBEsol and RPBE the migration barrier is higher along the interface. They span 0.28 eV, or 11% of the largest.", "with_the_segregation_energy_counted": {"about": "That difference plus the segregation energy is the change in the activation energy of the flux that this defect carries, while it's dilute and in equilibrium with the perfect crystal. A strongly bound one soon fills its sites, and then gains less. Another defect may carry more.", "easiest_direction_less_the_perfect_crystal_eV": {"r²SCAN": -0.18, "PBEsol": -0.17, "RPBE": -0.21}, "agreement": "The methods agree on the sign. In r²SCAN, PBEsol and RPBE that flux has a lower activation energy along the interface. They span 0.04 eV, or 19% of the largest."}, "log10_rates": {"about": "The common logarithm of (kT/h) exp(−E/kT), per second, with that migration barrier as E. The prefactor is assumed, and entropies and correlation are left out, so it may be off by a few powers of ten. It's for a defect that is already there.", "at_100_C": {"easiest direction": {"r²SCAN": -33.0, "PBEsol": -32.1, "RPBE": -29.1, "spread": 3.9}, "perfect crystal": {"r²SCAN": 0.9, "PBEsol": -0.3, "RPBE": 1.0, "spread": 1.3}}, "at_400_C": {"easiest direction": {"r²SCAN": -12.3, "PBEsol": -11.8, "RPBE": -10.1, "spread": 2.2}, "perfect crystal": {"r²SCAN": 6.5, "PBEsol": 5.8, "RPBE": 6.6, "spread": 0.8}}}}, "structures": {"of": "S in place of Si, with one Si vacancy, at the interface, relaxed in r²SCAN", "cell_A": [[11.873, 4.1324, 0.0], [2.3153, 12.3972, 0.0], [-0.4881, -0.3071, 22.7451]], "interface_at_z_A": 11.37, "symbols": "Ti Ti Ti Ti Ti Ti Ti N N N N N N N N N N N N N N N N N N N Ti Ti Ti Ti Ti Ti Ti Ti Ti Ti Ti Ti Ti Ti Ti Ti Ti Ti Ti Si Si Si Si Si Si Si Si Si Si Si Si Si Si Ti Ti Ti Ti Ti Ti Ti Ti Ti Ti Ti Ti Ti Ti Ti Ti Ti Ti Ti Ti Ti Ti Ti Ti Ti Ti Ti Ti Ti Ti Ti Ti Ti Ti Ti Ti Ti Ti Ti Ti Ti Ti Ti Ti Ti Ti Ti Ti Ti Ti Ti Ti Ti Ti N N N N N N N N N N N N N N N N N N N Ti Ti Ti Ti Ti Ti Ti Ti Ti Ti Ti Ti Ti Ti Ti Ti Ti Ti Ti N N N N N N N N N N N N N N N N N N N Ti Ti Ti Ti Ti Ti Ti Ti Ti Ti Ti Ti Ti Ti Ti Ti Ti Ti Ti Si Si Si Si Si Si Si Si Si Si Si Si Si Si Si Si Si Si Si Si Si Si Si Si Si Si Si Si Si Si Si Si Si Si Si Si Si Si Si Si Si Si Si Si Si Si Si Si Si Si Si Si Si Si Si Si Si Si Si Si Si Si Si Si Si Si Si Si S", "lowest_form_A": [[10.78, 3.99, 22.34], [1.28, 3.96, 22.32], [6.07, 3.89, 22.26], [3.9, 8.21, 22.34], [8.49, 8.15, 22.32], [6.21, 12.27, 22.3], [10.92, 12.4, 22.26], [5.99, 2.88, 18.67], [3.14, 3.07, 18.7], [6.67, 12.86, 18.7], [7.94, 10.29, 18.73], [1.49, 0.72, 18.71], [5.06, 10.46, 18.77], [6.32, 7.89, 18.76], [10.49, 5.06, 18.76], [2.17, 10.71, 18.74], [3.45, 8.09, 18.72], [4.68, 5.48, 18.72], [11.15, 15.07, 18.68], [12.44, 12.46, 18.71], [1.85, 5.72, 18.75], [9.55, 12.66, 18.68], [10.83, 10.04, 18.68], [12.1, 7.46, 18.77], [9.22, 7.67, 18.74], [7.62, 5.27, 18.7], [6.11, 4.57, 19.76], [3.23, 4.67, 19.95], [4.56, 2.11, 19.88], [8.08, 11.99, 19.93], [1.66, 2.39, 19.91], [5.14, 12.14, 19.87], [6.49, 9.55, 20.03], [10.57, 6.72, 20.02], [0.03, -0.02, 19.91], [3.5, 9.74, 19.92], [4.81, 7.1, 19.93], [8.97, 4.28, 19.94], [12.47, 14.15, 19.89], [1.94, 7.45, 19.95], [9.67, 14.33, 19.91], [10.93, 11.7, 19.77], [12.23, 9.16, 19.92], [9.32, 9.36, 19.87], [7.72, 6.92, 19.89], [1.66, 9.38, 22.08], [3.86, 11.01, 22.12], [1.2, 1.2, 22.13], [3.49, 2.71, 22.09], [8.49, 13.6, 22.07], [10.8, 15.09, 22.11], [3.76, 5.58, 22.23], [6.18, 6.66, 22.09], [8.52, 5.52, 22.1], [10.83, 6.71, 22.5], [6.18, 9.6, 22.48], [8.54, 10.79, 22.1], [10.83, 9.56, 22.09], [1.32, 6.6, 22.24], [12.55, 14.65, 1.52], [0.71, 2.22, 1.71], [5.42, 2.25, 1.54], [3.05, 6.37, 1.68], [7.8, 6.38, 1.62], [5.39, 10.53, 1.71], [10.18, 10.51, 1.6], [3.05, 10.5, 3.76], [3.08, 2.24, 3.77], [10.14, 14.64, 3.75], [5.44, 6.35, 3.81], [10.17, 6.38, 3.81], [7.79, 10.52, 3.83], [12.56, 10.53, 3.75], [1.84, 8.44, 5.81], [4.19, 12.57, 5.97], [8.98, 12.57, 5.91], [4.26, 4.3, 5.94], [9.02, 4.28, 5.94], [6.6, 8.42, 5.98], [11.36, 8.44, 5.85], [4.23, 8.47, 8.12], [6.58, 12.58, 8.08], [11.38, 12.52, 8.07], [6.66, 4.25, 8.12], [11.43, 4.37, 8.04], [8.96, 8.44, 8.12], [1.84, 4.28, 8.03], [2.62, 6.13, 10.08], [5.32, 10.52, 10.17], [10.36, 10.37, 10.1], [5.67, 2.46, 10.13], [13.66, 14.88, 10.05], [7.59, 5.81, 10.18], [0.39, 2.61, 10.08], [12.54, 14.12, 12.53], [9.67, 14.33, 12.52], [10.94, 11.74, 12.54], [12.22, 9.11, 12.38], [8.07, 11.92, 12.35], [9.33, 9.34, 12.58], [10.58, 6.7, 12.51], [5.17, 12.14, 12.62], [6.43, 9.54, 12.55], [7.72, 6.99, 12.55], [8.99, 4.34, 12.55], [3.57, 9.83, 12.62], [4.82, 7.11, 12.47], [6.16, 4.51, 12.56], [1.98, 7.42, 12.54], [3.27, 4.77, 12.53], [4.47, 2.14, 12.54], [1.64, 2.35, 12.5], [-0.03, 0.02, 12.51], [11.05, 13.4, 13.71], [8.17, 13.59, 13.7], [9.43, 11.02, 13.69], [10.73, 8.39, 13.69], [6.58, 11.21, 13.72], [7.83, 8.62, 13.75], [9.1, 6.02, 13.73], [3.66, 11.47, 13.76], [4.94, 8.81, 13.72], [6.22, 6.22, 13.71], [7.5, 3.59, 13.74], [2.06, 9.06, 13.72], [3.34, 6.44, 13.72], [4.61, 3.83, 13.71], [12.34, 10.78, 13.67], [1.72, 4.05, 13.66], [2.99, 1.42, 13.74], [0.11, 1.66, 13.72], [12.68, 15.79, 13.72], [11.17, 15.06, 14.95], [5.98, 2.89, 14.93], [9.56, 12.66, 14.91], [10.85, 10.06, 14.91], [6.69, 12.87, 14.94], [7.94, 10.28, 14.95], [9.22, 7.67, 14.96], [1.48, 0.7, 14.96], [5.06, 10.49, 14.97], [6.32, 7.88, 14.96], [7.6, 5.28, 14.94], [2.18, 10.72, 14.96], [3.45, 8.1, 14.97], [4.72, 5.5, 14.94], [12.45, 12.46, 14.94], [1.83, 5.7, 14.91], [3.1, 3.1, 14.94], [12.1, 7.46, 14.91], [10.48, 5.06, 14.96], [9.68, 14.33, 16.2], [4.48, 2.15, 16.2], [8.06, 11.94, 16.21], [9.33, 9.33, 16.21], [5.18, 12.16, 16.23], [6.45, 9.54, 16.24], [7.72, 6.94, 16.23], [-0.01, -0.01, 16.24], [3.56, 9.77, 16.24], [4.83, 7.16, 16.23], [6.1, 4.55, 16.2], [12.56, 14.12, 16.22], [1.95, 7.37, 16.21], [3.21, 4.77, 16.2], [10.94, 11.72, 16.2], [12.22, 9.11, 16.2], [1.6, 2.38, 16.22], [10.61, 6.73, 16.22], [8.99, 4.34, 16.22], [7.49, 3.61, 17.46], [4.59, 3.82, 17.47], [8.19, 13.6, 17.47], [9.44, 10.98, 17.46], [2.98, 1.43, 17.49], [6.56, 11.2, 17.51], [7.82, 8.6, 17.52], [0.11, 1.66, 17.52], [3.68, 11.44, 17.5], [4.95, 8.83, 17.54], [6.21, 6.22, 17.48], [12.68, 15.79, 17.51], [2.06, 9.04, 17.5], [3.34, 6.42, 17.5], [11.06, 13.39, 17.47], [12.33, 10.78, 17.47], [1.72, 4.05, 17.51], [10.73, 8.39, 17.5], [9.1, 6.0, 17.51], [3.03, 9.09, 1.62], [3.07, 11.88, 1.61], [5.35, 13.26, 1.6], [3.08, 3.65, 1.63], [10.11, 13.26, 1.58], [7.85, 3.65, 1.59], [5.36, 4.99, 1.61], [5.48, 7.76, 1.71], [10.12, 5.03, 1.67], [10.17, 7.78, 1.72], [7.8, 9.12, 1.72], [7.84, 11.86, 1.67], [12.49, 9.11, 1.67], [12.6, 11.9, 1.59], [3.11, 7.76, 3.77], [5.4, 9.1, 3.83], [5.45, 11.94, 3.82], [7.73, 13.26, 3.76], [10.19, 11.93, 3.74], [12.48, 13.28, 3.7], [5.49, 3.62, 3.76], [7.76, 4.96, 3.79], [10.22, 3.63, 3.74], [0.67, 0.81, 3.79], [7.82, 7.76, 3.83], [10.12, 9.15, 3.78], [0.72, 3.64, 3.77], [3.05, 4.97, 3.79], [4.19, 7.06, 5.94], [4.23, 9.84, 5.93], [6.53, 11.19, 5.94], [4.33, 1.58, 5.93], [11.33, 11.24, 5.83], [11.38, 13.95, 5.9], [6.61, 2.9, 5.93], [6.68, 5.66, 5.95], [13.68, 15.34, 5.85], [11.42, 5.69, 5.88], [8.94, 7.03, 5.96], [9.01, 9.83, 5.96], [1.84, 2.9, 5.9], [1.89, 5.67, 5.87], [4.22, 5.72, 8.1], [6.51, 6.98, 8.12], [6.63, 9.88, 8.09], [11.28, 9.88, 7.85], [1.86, 7.07, 7.9], [9.09, 13.9, 8.07], [11.49, 15.23, 8.13], [1.86, 9.8, 7.82], [4.1, 11.17, 8.1], [9.04, 5.67, 8.11], [11.21, 7.02, 7.88], [1.89, 1.63, 8.11], [4.2, 2.89, 8.1], [4.96, 5.13, 10.4], [5.98, 7.96, 10.32], [7.87, 9.82, 10.36], [8.96, 11.19, 8.09], [12.53, 12.37, 10.45], [9.79, 12.89, 10.34], [8.3, 3.17, 10.38], [3.47, 8.49, 10.55], [3.8, 12.68, 10.37], [10.24, 5.01, 10.37], [9.45, 7.72, 10.5], [6.32, 12.94, 10.55], [3.06, 3.34, 10.36], [12.4, 9.1, 9.96]], "top_of_the_easiest_route_A": [[10.78, 3.99, 22.34], [1.28, 3.96, 22.32], [6.07, 3.89, 22.26], [3.9, 8.21, 22.34], [8.49, 8.15, 22.32], [6.21, 12.27, 22.3], [10.92, 12.4, 22.26], [5.99, 2.88, 18.67], [3.14, 3.07, 18.7], [6.67, 12.86, 18.7], [7.94, 10.29, 18.73], [1.49, 0.72, 18.71], [5.06, 10.46, 18.77], [6.32, 7.89, 18.76], [10.49, 5.06, 18.76], [2.17, 10.71, 18.74], [3.45, 8.09, 18.72], [4.68, 5.48, 18.72], [11.15, 15.07, 18.68], [12.44, 12.46, 18.71], [1.85, 5.72, 18.75], [9.55, 12.66, 18.68], [10.83, 10.04, 18.68], [12.1, 7.46, 18.77], [9.22, 7.67, 18.74], [7.62, 5.27, 18.7], [6.11, 4.57, 19.76], [3.23, 4.67, 19.95], [4.56, 2.11, 19.88], [8.08, 11.99, 19.93], [1.66, 2.39, 19.91], [5.14, 12.14, 19.87], [6.49, 9.55, 20.03], [10.57, 6.72, 20.02], [0.03, -0.02, 19.91], [3.5, 9.74, 19.92], [4.81, 7.1, 19.93], [8.97, 4.28, 19.94], [12.47, 14.15, 19.89], [1.94, 7.45, 19.95], [9.67, 14.33, 19.91], [10.93, 11.7, 19.77], [12.23, 9.16, 19.92], [9.32, 9.36, 19.87], [7.72, 6.92, 19.89], [1.66, 9.38, 22.08], [3.86, 11.01, 22.12], [1.2, 1.2, 22.13], [3.49, 2.71, 22.09], [8.49, 13.6, 22.07], [10.8, 15.09, 22.11], [3.76, 5.58, 22.23], [6.18, 6.66, 22.09], [8.52, 5.52, 22.1], [10.83, 6.71, 22.5], [6.18, 9.6, 22.48], [8.54, 10.79, 22.1], [10.83, 9.56, 22.09], [1.32, 6.6, 22.24], [12.58, 14.64, 1.53], [0.74, 2.23, 1.72], [5.45, 2.25, 1.51], [3.08, 6.38, 1.68], [7.83, 6.38, 1.62], [5.42, 10.54, 1.7], [10.21, 10.51, 1.6], [3.13, 10.51, 3.79], [3.15, 2.25, 3.74], [10.23, 14.64, 3.75], [5.54, 6.35, 3.76], [10.29, 6.36, 3.84], [7.9, 10.51, 3.8], [12.65, 10.53, 3.79], [1.96, 8.45, 5.91], [4.33, 12.55, 5.95], [9.08, 12.56, 5.84], [4.36, 4.26, 5.85], [9.12, 4.3, 5.93], [6.73, 8.42, 5.93], [11.48, 8.43, 5.91], [4.45, 8.4, 8.06], [6.75, 12.58, 7.95], [11.52, 12.57, 8.07], [6.82, 4.28, 8.04], [11.61, 4.29, 8.17], [9.18, 8.45, 8.1], [2.16, 4.3, 8.07], [3.42, 6.13, 10.11], [5.63, 10.49, 10.14], [10.33, 10.51, 10.12], [5.68, 2.2, 10.07], [12.78, 14.75, 10.17], [8.12, 6.3, 10.12], [0.74, 2.22, 10.15], [12.53, 14.1, 12.66], [9.67, 14.39, 12.47], [10.94, 11.74, 12.56], [12.1, 9.08, 12.45], [8.06, 11.95, 12.4], [9.34, 9.31, 12.56], [10.55, 6.66, 12.51], [5.12, 12.16, 12.52], [6.43, 9.54, 12.55], [7.65, 7.0, 12.6], [8.98, 4.36, 12.5], [3.53, 9.89, 12.51], [4.75, 7.2, 12.56], [6.09, 4.57, 12.38], [1.97, 7.42, 12.49], [3.17, 4.8, 12.65], [4.42, 2.15, 12.51], [1.59, 2.38, 12.66], [-0.09, 0.02, 12.55], [11.01, 13.41, 13.73], [8.16, 13.62, 13.67], [9.42, 11.01, 13.69], [10.69, 8.36, 13.74], [6.55, 11.23, 13.69], [7.81, 8.63, 13.76], [9.05, 6.02, 13.73], [3.64, 11.48, 13.76], [4.91, 8.85, 13.71], [6.16, 6.22, 13.68], [7.44, 3.64, 13.68], [2.07, 9.06, 13.72], [3.3, 6.47, 13.76], [4.59, 3.84, 13.68], [12.32, 10.77, 13.68], [1.67, 4.07, 13.74], [2.97, 1.42, 13.74], [0.08, 1.66, 13.77], [12.64, 15.79, 13.75], [11.14, 15.07, 14.94], [5.95, 2.9, 14.88], [9.54, 12.67, 14.91], [10.82, 10.06, 14.92], [6.66, 12.88, 14.91], [7.93, 10.28, 14.94], [9.19, 7.68, 14.96], [1.47, 0.7, 14.97], [5.05, 10.5, 14.94], [6.3, 7.89, 14.97], [7.56, 5.28, 14.92], [2.17, 10.72, 14.96], [3.42, 8.13, 14.96], [4.71, 5.5, 14.93], [12.42, 12.46, 14.94], [1.8, 5.71, 14.95], [3.09, 3.1, 14.97], [12.08, 7.46, 14.97], [10.44, 5.06, 14.96], [9.65, 14.34, 16.19], [4.48, 2.15, 16.2], [8.04, 11.94, 16.2], [9.32, 9.33, 16.22], [5.18, 12.16, 16.22], [6.43, 9.55, 16.23], [7.7, 6.94, 16.23], [-0.03, -0.01, 16.24], [3.56, 9.78, 16.24], [4.81, 7.17, 16.23], [6.08, 4.55, 16.19], [12.54, 14.13, 16.22], [1.94, 7.39, 16.23], [3.2, 4.78, 16.22], [10.93, 11.72, 16.2], [12.2, 9.12, 16.23], [1.59, 2.38, 16.24], [10.58, 6.72, 16.24], [8.96, 4.34, 16.21], [7.48, 3.61, 17.45], [4.59, 3.83, 17.46], [8.18, 13.61, 17.46], [9.43, 10.99, 17.46], [2.98, 1.43, 17.49], [6.56, 11.21, 17.51], [7.81, 8.6, 17.52], [0.1, 1.66, 17.53], [3.68, 11.44, 17.5], [4.95, 8.83, 17.54], [6.2, 6.22, 17.48], [12.68, 15.79, 17.52], [2.05, 9.05, 17.5], [3.33, 6.43, 17.51], [11.05, 13.4, 17.47], [12.33, 10.78, 17.48], [1.72, 4.05, 17.53], [10.72, 8.39, 17.51], [9.09, 6.0, 17.51], [3.06, 9.12, 1.63], [3.09, 11.89, 1.62], [5.38, 13.26, 1.6], [3.11, 3.67, 1.62], [10.14, 13.25, 1.58], [7.89, 3.65, 1.58], [5.4, 5.0, 1.6], [5.51, 7.77, 1.69], [10.16, 5.02, 1.7], [10.2, 7.77, 1.72], [7.83, 9.11, 1.72], [7.88, 11.86, 1.64], [12.53, 9.11, 1.7], [12.63, 11.91, 1.6], [3.13, 7.79, 3.75], [5.5, 9.12, 3.8], [5.54, 11.93, 3.8], [7.81, 13.27, 3.72], [10.32, 11.92, 3.73], [12.58, 13.27, 3.75], [5.58, 3.62, 3.7], [7.87, 4.96, 3.77], [10.34, 3.62, 3.77], [0.75, 0.82, 3.83], [7.94, 7.74, 3.8], [10.26, 9.14, 3.79], [0.82, 3.64, 3.82], [3.1, 4.99, 3.79], [4.32, 7.18, 5.78], [4.38, 9.83, 5.92], [6.68, 11.16, 5.9], [4.41, 1.57, 5.82], [11.43, 11.19, 5.91], [11.5, 13.98, 5.9], [6.68, 2.91, 5.9], [6.78, 5.68, 5.9], [13.78, 15.3, 5.97], [11.56, 5.69, 5.97], [9.07, 7.03, 5.95], [9.13, 9.8, 5.9], [2.02, 2.87, 5.97], [2.01, 5.71, 5.93], [4.46, 5.88, 7.74], [6.79, 7.01, 8.1], [6.83, 9.83, 8.03], [9.16, 11.18, 7.96], [11.58, 9.83, 8.02], [1.98, 7.05, 8.1], [9.18, 13.94, 7.97], [11.45, 15.29, 8.09], [2.11, 9.79, 8.1], [4.37, 11.14, 8.08], [9.28, 5.7, 8.05], [11.53, 7.1, 8.06], [2.13, 1.55, 8.1], [5.83, 7.78, 10.34], [7.96, 9.12, 10.36], [8.0, 11.87, 9.91], [12.81, 9.15, 10.08], [12.57, 12.06, 10.35], [10.28, 13.16, 10.32], [7.96, 3.59, 10.28], [3.3, 8.76, 10.32], [3.45, 11.82, 10.36], [10.36, 4.99, 10.38], [10.39, 7.92, 10.32], [5.83, 13.19, 10.29], [2.94, 3.4, 10.62], [4.76, 4.24, 9.32]]}, "notes_on_the_results": {"doubts": ["For S in place of Si, with one Si vacancy, at the interface: in r²SCAN and RPBE, the cell without the defect is magnetic, which may be an artefact.", "For S in place of Si, with one Si vacancy, at the interface: the final single point at its lowest form is magnetic, which lowers it by 0.14 eV in r²SCAN, and it wasn't relaxed in that state.", "For S in place of Si, with one Si vacancy, at the interface: the final single point at its highest point along [110] is magnetic, which lowers it by 0.25 eV in r²SCAN, and it wasn't relaxed in that state.", "For S in place of Si, with one Si vacancy, at the interface: the final single point at its highest point along the normal to [110] is magnetic, which lowers it by 0.25 eV in r²SCAN, and it wasn't relaxed in that state.", "At the interface a lone Si vacancy's lowest form has antisites in r²SCAN. Those weren't sought systematically beside the guest, so the pair may be only metastable, and its values don't compare with that vacancy's."]}, "run_times": ["search for forms and paths on the learned potential PET-MAD (258 atoms): 10,064 s on 16 vCPUs (Intel Xeon).", "r²SCAN relaxations of forms, paths and saddles in the DFT code, 32 runs (258 atoms): 29 to 434 s each on one H100.", "force constants on the learned potential PET-MAD, from which DFT's optimiser starts, 23 runs (258 atoms): 96 to 601 s each on 8 vCPUs (AMD EPYC, Intel Xeon).", "search for forms and paths on the learned potential PET-MAD, 16 runs (95 to 258 atoms): 2 to 2,200 s each on 8 vCPUs (AMD EPYC, Intel Xeon).", "r²SCAN single point, with a search for lower electronic states, in the DFT code, 4 runs (258 atoms): 154 to 217 s each on one H100.", "PBEsol stresses of the perfect crystal, for its lattice, in the DFT code (6 atoms): 76 s on 16 vCPUs (AMD EPYC).", "PBEsol single point, with a search for lower electronic states, in the DFT code, 2 runs (258 atoms): 125 to 134 s each on one H100.", "RPBE stresses of the perfect crystal, for its lattice, in the DFT code (6 atoms): 59 s on 16 vCPUs (AMD EPYC).", "RPBE single point, with a search for lower electronic states, in the DFT code, 2 runs (258 atoms): 100 to 120 s each on one H100.", "r²SCAN single point, with a search for lower electronic states, in the DFT code (259 atoms): 137 s on one H200.", "PBEsol single point, with a search for lower electronic states, in the DFT code (259 atoms): 158 s on one H200.", "RPBE single point, with a search for lower electronic states, in the DFT code (259 atoms): 99 s on one H200.", "r²SCAN relaxations of forms, paths and saddles in the DFT code, 10 runs (95 atoms): 203 to 679 s each on 8 vCPUs (AMD EPYC 9755).", "r²SCAN single point, with a search for lower electronic states, in the DFT code, 8 runs (95 to 96 atoms): 461 to 672 s each on 8 vCPUs (AMD EPYC, AMD EPYC 9755).", "PBEsol single point, with a search for lower electronic states, in the DFT code, 4 runs (95 to 96 atoms): 241 to 299 s each on 8 vCPUs (AMD EPYC, AMD EPYC 9755).", "RPBE single point, with a search for lower electronic states, in the DFT code, 4 runs (95 to 96 atoms): 206 to 296 s each on 8 vCPUs (AMD EPYC, AMD EPYC 9755)."]}